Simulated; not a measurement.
{"formula": "SrCu(OH)4·H2O", "space_group": "P2/c", "property": "magnetic ground state among collinear orders", "method": {"name": "r²SCAN", "program": "dft", "known_error": "On insulators without a U in our tests, it told rightly whether a magnet has a net moment or is an antiferromagnet in 124 of 135, missed measured ordered moments by 0.4 μB on average, and gave an order to 9 of 22 that really have none. Its competing phases and elements may have used one too. Put on one zero, their energies agreed within 0.13 meV per atom in nine of ten, but about one magnetic run in fifty ended in another state."}, "notes": ["The moments are spins alone, and a site's is that within a sphere whose radius is about 0.4 of its atom's shortest bond.", "A label such as O2 counts that element's sites, in the structure's order."], "caution": "Some of these results are doubtful; see the notes after them.", "values": {"magnetic_order": "antiferromagnetic", "kind_of_order_is_decided_in_this_method": true, "net_moment_μB_per_formula_unit": 0.0, "site_moments_μB": {"Cu": [0.67, -0.67], "O2": [0.03, -0.03], "O3": [0.04, -0.04]}, "list_of_orders": [{"order": "the ground state's order (spins opposed in all of the Cu–Cu pairs at 3.96 Å, all at 5.37 Å and none at 6.21 Å)", "energy_meV_per_magnetic_atom": -1.2}, {"order": "spins opposed in all of the Cu–Cu pairs at 3.96 Å, all at 5.37 Å and all at 6.21 Å", "energy_meV_per_magnetic_atom": -1.2}, {"order": "spins opposed in half of the Cu–Cu pairs at 3.96 Å, all at 5.37 Å and none at 6.21 Å", "energy_meV_per_magnetic_atom": -1.1}, {"order": "spins opposed in half of the Cu–Cu pairs at 3.96 Å, all at 5.37 Å and all at 6.21 Å", "energy_meV_per_magnetic_atom": -1.0}, {"order": "parallel spins", "energy_meV_per_magnetic_atom": 0}]}, "structure": {"cell": {"a": 5.37, "b": 6.215, "c": 7.922, "beta": 107.97}, "sites": [["Sr", "2e", 0, 0.4514, 0.25], ["Cu", "2a", 0, 0, 0], ["O", "2f", 0.5, 0.6148, 0.25], ["O", "4g", 0.154, 0.2791, 0.0031], ["O", "4g", 0.2818, 0.1539, 0.4445], ["H", "4g", 0.3418, 0.2678, 0.0313], ["H", "4g", 0.3703, 0.0477, 0.3952], ["H", "4g", 0.4329, 0.2905, 0.646]], "relaxed_in": "r²SCAN", "starting_structure": "a calculated one from the Materials Project"}, "ground_state": {"method": "r²SCAN", "program": "dft", "energy_above_hull_meV_per_atom": 8}, "notes_on_the_results": {"notes": ["By their coarse meshes of k-points, the list's energies can be several meV off.", "Spins are opposed in all of the Cu–Cu pairs at 3.96 Å and in all at 5.37 Å. The spins form alternating (1 0 −2) layers, 3.6 Å apart.", "This is the lowest state found from 13 collinear starts. The list's distances and energies, per Cu, are from rougher runs with fewer k-points, on the structure relaxed from parallel spins. With the full k-points, and relaxed only where that promised a gain, this state lies 1.2 meV per Cu below parallel spins. Relaxing this order promised next to no gain, so its structure is the one to which the parallel start relaxed. The list leaves out further states, from −0.9 up.", "Without a U, the gap in r²SCAN of a compound with moments on an open d shell can be several times too narrow."]}}